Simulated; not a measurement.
{"formula": "Y6IrBr10", "space_group": "P-1", "property": "Mössbauer parameters", "of": {"nucleus": "193Ir"}, "method": {"name": "r²SCAN+rVV10", "program": "dft", "known_error": "These runs use the DFT code's usual PAW data, as the ground state did."}, "notes": ["The hyperfine field rests on the calculated magnetic order, leaves out its orbital and dipolar parts, which can be as large, and isn't given as a value. It has hardly been tested at this nucleus, and may be several times off.", "Spin–orbit coupling is left out, which can move the gradients at and beside Ir. In our tests it moved some heavy elements' by next to nothing, and Bi's in Bi₂Se₃ by over half.", "The gradients are those of the magnetic state, whose order, uneven filling of the orbitals or slight distortion can give a site a gradient or an asymmetry that the structure's symmetry forbids.", "The remaining notes are on the crystal's structure and ground state.", "The ground state's two gaps alone don't show whether spin–orbit coupling has inverted the bands.", "r²SCAN+rVV10 can choose the wrong magnetic order, or give one to a crystal that really has none."], "caution": "The crystal's structure or ground state is in some doubt; see the notes after the results.", "values": {"sites": {"Ir": {"isomer_shift_mm_per_s": 3.54, "quadrupole_splitting_mm_per_s": 7.85, "Vzz_1e21_V_per_m2": 50.8, "asymmetry": 0.08, "Vzz_axis": "at 14° to its shortest bond (to Y)", "contact_hyperfine_field_T": null}}}, "structure": {"cell": {"a": 7.25, "b": 9.001, "c": 9.109, "alpha": 108.83, "beta": 97.27, "gamma": 106.09}, "sites": [["Y", "2i", 0.026, 0.7004, 0.9074], ["Y", "2i", 0.1253, 0.0447, 0.7457], ["Y", "2i", 0.3747, 0.1433, 0.1844], ["Ir", "1a", 0, 0, 0], ["Br", "2i", 0.0901, 0.3728, 0.8216], ["Br", "2i", 0.1998, 0.7304, 0.6399], ["Br", "2i", 0.2663, 0.0885, 0.4649], ["Br", "2i", 0.3665, 0.4684, 0.279], ["Br", "2i", 0.4483, 0.8169, 0.0877]], "relaxed_in": "r²SCAN+rVV10", "starting_structure": "a guess, made by putting other elements into another crystal's structure, and relaxing or resizing it with learned potentials"}, "ground_state": {"method": "r²SCAN+rVV10", "program": "dft", "energy_above_hull_meV_per_atom": 0, "magnetic_order": "ferromagnetic", "kind_of_order_is_decided_in_this_method": false}, "notes_on_the_results": {"notes": ["The parameters are for atoms at rest. Velocities are for the γ ray of 73 keV. The splitting has the sign of eQVzz, for the ground level's tabulated quadrupole moment Q of +751 mb (Stone, IAEA, INDC(NDS)-0833, 2021).", "At Ir the calculation gives a contact hyperfine field of −26.8 T, counted as positive along the crystal's net spin moment.", "By Löwdin's projections in the DFT code, Ir's d orbitals hold 7.90 electrons, and dxy + dx²−y² − (dxz + dyz)/2 − dz² is −0.01, with z along the axis of Vzz. These counts move charge from anions to cations, so they compare only between sites with like neighbours, and to about 0.03 electron. A positive imbalance makes Vzz more positive, but uneven p orbitals, which aren't counted, often outweigh it.", "The isomer shift is against Ir metal, from the density at the nucleus by a straight line that is fitted to the measured shifts of 7 sites. So few sites make the known error itself unsure, and five of them are complex ions, which we calculated in salts of our own choice.", "The remaining notes are on the crystal's structure and ground state.", "In r²SCAN+rVV10, a gap as narrow as this crystal's is often half the real one, or less."]}, "run_times": {"this_property": ["r²SCAN+rVV10 single point with electric field gradients (17 atoms, 80 k-points, spin-polarised): 57 s on 16 vCPUs (Intel Xeon).", "r²SCAN+rVV10 single point (17 atoms, 80 k-points, spin-polarised): 1.9 min on 16 vCPUs (Intel Xeon).", "Together these used 45 vCPU-minutes."]}}